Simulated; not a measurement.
{"formula": "K2NiFe(CN)6", "space_group": "Fm-3m", "property": "infrared spectrum", "method": {"name": "r²SCAN, from the harmonic vibrations at Γ and the Born charges, with those charges from Berry phases, and with the electronic permittivity in HSE06", "program": "dft", "known_error": "In our tests of r²SCAN on 200 measured infrared and Raman lines of 41 crystals, half of the frequencies were within 1.6% and nine in ten within 7%, soft ones worst, but no intensity was compared with a measurement; none of those tests was on a magnet."}, "notes": ["In our tests HSE06's electronic permittivity was 5% below the measured one in MnO, and 7 to 25% below PBEsol+U's in four oxides.", "Only a few kinds of bond are examined in naming a mode's motion, so it may also stretch others.", "The lines are at their harmonic, transverse frequencies, and a negative one is imaginary. Stability away from Γ wasn't calculated. Intensities are areas, averaged over directions and for a mole of the formula as it's written. A relative one has the largest as 100, and is null where symmetry forbids the line. Only the main shares of the kinetic energy are given.", "The remaining notes are on the crystal's structure and ground state.", "r²SCAN can choose the wrong magnetic order, or give one to a crystal that really has none."], "caution": "Some of these results are doubtful; see the notes after them.", "values": {"infrared_active_lines": 6, "strongest_line_cm-1": null, "as_calculated_for_the_unstable_structure": {"strongest_line_cm-1": 2138, "its_intensity_km_per_mol": 3716, "total_intensity_km_per_mol": 4864, "highest_polar_longitudinal_frequency_cm-1": 2158, "lines": [{"frequency_cm-1": -71, "symmetry": "T1g", "relative_intensity": null, "raman_active": false, "kinetic_energy": "N 75%, C 25%", "motion": "shifts CN groups"}, {"frequency_cm-1": -46, "symmetry": "T1u", "relative_intensity": 8, "raman_active": false, "kinetic_energy": "K 77%"}, {"frequency_cm-1": -21, "symmetry": "T2g", "relative_intensity": null, "raman_active": true, "kinetic_energy": "K 100%"}, {"frequency_cm-1": 188, "symmetry": "T2u", "relative_intensity": null, "raman_active": false, "kinetic_energy": "N 85%, C 15%", "motion": "shifts CN groups"}, {"frequency_cm-1": 230, "symmetry": "T1u", "relative_intensity": 5, "raman_active": false, "kinetic_energy": "Ni 50%, Fe 30%"}, {"frequency_cm-1": 261, "symmetry": "T2g", "relative_intensity": null, "raman_active": true, "kinetic_energy": "N 86%", "motion": "shifts CN groups"}, {"frequency_cm-1": 270, "symmetry": "T1u", "relative_intensity": 6, "raman_active": false, "kinetic_energy": "N 65%, Ni 25%"}, {"frequency_cm-1": 349, "symmetry": "T1g", "relative_intensity": null, "raman_active": false, "kinetic_energy": "C 75%, N 25%", "motion": "turns CN groups"}, {"frequency_cm-1": 478, "symmetry": "Eg", "relative_intensity": null, "raman_active": true, "kinetic_energy": "N 55%, C 45%", "motion": "shifts CN groups"}, {"frequency_cm-1": 481, "symmetry": "T1u", "relative_intensity": 1, "raman_active": false, "kinetic_energy": "C 54%, N 36%", "motion": "shifts CN groups"}, {"frequency_cm-1": 495, "symmetry": "T2u", "relative_intensity": null, "raman_active": false, "kinetic_energy": "C 85%, N 15%", "motion": "turns CN groups"}, {"frequency_cm-1": 519, "symmetry": "A1g", "relative_intensity": null, "raman_active": true, "kinetic_energy": "N 55%, C 45%", "motion": "shifts CN groups"}, {"frequency_cm-1": 534, "symmetry": "T2g", "relative_intensity": null, "raman_active": true, "kinetic_energy": "C 86%", "motion": "turns CN groups"}, {"frequency_cm-1": 621, "symmetry": "T1u", "relative_intensity": 11, "raman_active": false, "kinetic_energy": "C 50%, Fe 39%"}, {"frequency_cm-1": 2138, "symmetry": "T1u", "relative_intensity": 100, "raman_active": false, "kinetic_energy": "C 54%, N 46%", "motion": "stretches C–N"}, {"frequency_cm-1": 2148, "symmetry": "Eg", "relative_intensity": null, "raman_active": true, "kinetic_energy": "C 55%, N 45%", "motion": "stretches C–N"}, {"frequency_cm-1": 2206, "symmetry": "A1g", "relative_intensity": null, "raman_active": true, "kinetic_energy": "C 55%, N 45%", "motion": "stretches C–N"}]}}, "structure": {"cell": {"a": 10.159}, "sites": [["K", "8c", 0.25, 0.25, 0.25], ["Ni", "4a", 0, 0, 0], ["Fe", "4b", 0.5, 0.5, 0.5], ["C", "24e", 0.3156, 0, 0], ["N", "24e", 0.2007, 0, 0]], "relaxed_in": "r²SCAN", "starting_structure": "a calculated one from the Materials Project"}, "ground_state": {"method": "r²SCAN", "program": "dft", "energy_above_hull_meV_per_atom": 87, "magnetic_order": "ferromagnetic", "kind_of_order_is_decided_in_this_method": false}, "notes_on_the_results": {"notes": ["By symmetry, the optical modes are 2A1g + 2Eg + 3T2g, seen in Raman spectra alone; 6T1u, seen in infrared spectra alone; and 2T1g + 2T2u, seen in neither.", "No line or strength counts as a value, since the structure is unstable.", "The Born charges, as means over directions and each element's atoms, are 1.22 for K, 1.93 for Ni, −2.65 for Fe, 0.82 for C and −1.10 for N. A line's dipole needn't follow from the mean Born charges, since their principal values run from 0.23 to 1.98 for C and from −2.08 to −0.61 for N.", "An imaginary frequency means that in r²SCAN the crystal would distort along that vibration. Moving the atoms along the vibration at 71i cm⁻¹ would lower the space group to I4/m, R-3 or C2/m, or further, depending on how its components are combined.", "The remaining notes are on the crystal's structure and ground state.", "The magnetic order is undecided, since the lowest states are too close to rank with confidence. The spins lie 7.2 Å or more apart and hardly couple, so they would be paramagnetic at all but the lowest temperatures.", "The gap depends on the order: in r²SCAN and on the same k-points, another state, with opposed spins and no net moment, has a gap that is 0.09 eV wider.", "Without a U, the gap in r²SCAN of a compound with moments on an open d shell can be several times too narrow."]}, "run_times": {"this_property": ["r²SCAN finite-difference Γ-point phonons with their ground state (16 atoms, 4×4×4 k-mesh, spin-polarised): 63 s on 16 vCPUs (AMD EPYC).", "r²SCAN single point with Berry-phase polarisation, 10 runs (16 atoms, 4×4×4 k-mesh, spin-polarised): 15 to 35 s each on 4 vCPUs (AMD EPYC), summing to 4.4 min.", "HSE06 single point (16 atoms, 2×2×2 k-mesh, spin-polarised): 14 s on 16 vCPUs (AMD EPYC).", "HSE06 DFPT permittivity and Born charges with their ground state (16 atoms, 2×2×2 k-mesh, further k-points of its own for the field's response, spin-polarised): 70 s on 16 vCPUs (AMD EPYC).", "Together these used 57 vCPU-minutes."]}}